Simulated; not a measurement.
{"formula": "Rb2Co3S4", "space_group": "Ibam", "property": "relaxed structure and formation energy", "method": {"name": "r²SCAN", "program": "dft", "known_error": "On compounds other than oxides and halides in our tests, it missed measured formation enthalpies by 0.06 eV per atom and volumes by 1.6% on average. Its competing phases and elements may have used any of our builds. Put on one zero, their energies agreed within 0.13 meV per atom in nine of ten, but about one magnetic run in fifty ended in another state."}, "notes": ["A learned potential took the relaxation's first steps, and DFT finished it. No distortion of lower symmetry was looked for, except any that an order of spins or orbitals brings, so the crystal may be unstable against one.", "The hull is built from a list of measured and predicted phases of these elements, in the same method. Most of those were relaxed by a learned potential and then loosely by DFT, which in a few left the potential's cell as it was.", "In our tests the cohesive energies of 22 transition metals missed by 0.4 eV per atom on average, and a compound carries its elements' errors in proportion.", "A label such as Co1 counts that element's sites, in the structure's order.", "The formation energy is relative to bcc Rb, ferromagnetic fcc Co (lower in r²SCAN than its usual form) and orthorhombic S₈.", "Its gap is called direct or indirect in the zone of the magnetic cell, which is twice as large as the crystal's primitive cell and folds its bands.", "r²SCAN's large moments can open a gap in a chalcogenide or pnictide of Fe, Co or Ni that is really a metal, as FeSe is, though a real gap may also be over twice as wide.", "r²SCAN can choose the wrong magnetic order, or give one to a crystal that really has none."], "caution": "Some of these results are doubtful; see the notes after them.", "values": {"formation_energy_eV_per_atom": -0.843, "energy_above_hull_meV_per_atom": 0, "cohesive_energy_eV_per_atom": 3.9, "band_gap_eV": 0.96, "gap_is_direct": false, "least_direct_gap_eV": 1.0, "density_g_per_cm3": 3.85, "volume_Å3_per_atom": 22.79, "magnetic_order": "antiferromagnetic", "kind_of_order_is_decided_in_this_method": true, "net_moment_μB_per_formula_unit": 0.0, "dimensions_of_bonding": 3, "is_polar": false, "nearest_neighbours_Å": {"Co–S": 2.29, "Rb–S": 3.43}, "neighbours": {"Rb": "8 S (4 at 3.43, 2 at 3.49 and 2 at 3.52 Å) [RbS₈ cube]", "Co1": "4 S at 2.29 Å [CoS₄ tetrahedron, angles 101 to 114°]", "Co2": "4 S (2 at 2.29 and 2 at 2.31 Å) and 2 Co at 2.81 Å [CoS₄ tetrahedron, angles 100 to 120°]", "S": "3 Co (2 at 2.29 and 1 at 2.31 Å) and 4 Rb (2 at 3.43, 1 at 3.49 and 1 at 3.52 Å)"}, "shortest_distances_of_other_pairs_Å": {"Rb–Rb": 3.74, "Rb–Co": 3.79}, "lowest_mixture_of_other_formulas": [{"formula": "Rb2CoS2", "space_group": "Ibam", "share_of_atoms": 0.556, "formation_energy_eV_per_atom": -1.038, "structure_is_from": "the Materials Project"}, {"formula": "CoS", "space_group": "F-43m", "share_of_atoms": 0.444, "formation_energy_eV_per_atom": -0.51, "structure_is_from": "our own calculations"}], "energy_above_that_mixture_meV_per_atom": -39}, "structure": {"cell": {"a": 5.568, "b": 11.051, "c": 13.331}, "sites": [["Rb", "8j", 0.2339, 0.3786, 0], ["Co", "4a", 0, 0, 0.25], ["Co", "8g", 0, 0.2656, 0.25], ["S", "16k", 0.2242, 0.1314, 0.1557]], "relaxed_in": "r²SCAN", "before_relaxation": {"source": "a calculated one from the Materials Project", "space_group": "Ibam", "cell": {"a": 5.379, "b": 10.792, "c": 12.927}, "sites": [["Rb", "8j", 0.2414, 0.3763, 0], ["Co", "4a", 0, 0, 0.25], ["Co", "8g", 0, 0.2468, 0.25], ["S", "16k", 0.25, 0.1254, 0.1648]]}}, "notes_on_the_results": {"notes": ["Through its 4 S, Co1 shares edges with 2 Co, and corners with 4 Co (Co–S–Co 112°). Through its 4 S, Co2 shares edges with 3 Co, and corners with 2 Co (Co–S–Co 112°). That count leaves out Rb.", "Another structure of this formula, one built by analogy with a form of Rb₂Ni₃S₄, in space group Fmmm, lies 30 meV per atom above the crystal.", "The relaxed crystal is itself among the listed phases, one from the Materials Project, and the Materials Project or the COD lists a sample in its space group.", "A non-collinear magnetic order, of which none was calculated, is likely to be lower.", "In its magnetic order, a distortion strains the crystal by up to 0.4% and shifts atoms by up to 0.03 Å, which is averaged out in the structure that is given. Before that averaging, Co2 has 4 S (1 at 2.28, 2 at 2.29 and 1 at 2.34 Å); Co1 has 4 S (2 at 2.27 and 2 at 2.31 Å)."]}, "run_times": {"relaxation_and_ground_state": ["r²SCAN single point (18 atoms, 45 k-points, spin-polarised): 17 s on 4 vCPUs (AMD EPYC).", "r²SCAN single point, 34 runs: from 7 s (18 atoms, 135 k-points, light settings) to 61 s (36 atoms, 72 k-points, spin-polarised, light settings) on 16 vCPUs (AMD EPYC), summing to 18 min.", "r²SCAN relaxation, 7 runs: from 25 s (18 atoms, 135 k-points, 7 steps) to 55 s (18 atoms, 135 k-points, spin-polarised, 9 steps) on 16 vCPUs (AMD EPYC), summing to 4.8 min.", "r²SCAN single point with band energies, 2 runs (36 atoms, 72 k-points, spin-polarised): 87 s (bands at 73 k-points) and 1.9 min (bands at 58 k-points) on 16 vCPUs (AMD EPYC).", "Together these used 7.0 vCPU-hours."]}}